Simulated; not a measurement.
{"formula": "Sc(ClO4)2(OH)·H2O", "space_group": "P2_1/c", "property": "spin–orbit splittings at the band edges", "method": {"name": "r²SCAN with spin–orbit coupling", "program": "dft", "known_error": "In our tests on 11 semiconductors with no atom heavier than tellurium, r²SCAN's split-off energies were typically 5% under the measured ones (in Carrier and Wei, arXiv:cond-mat/0403409), while its gaps are usually too narrow, and its spin splittings have had only one test against measurement (Sakano et al., arXiv:1205.3005)."}, "notes": ["The bands, and so the gap, were made self-consistent with spin–orbit coupling, with no atom moved.", "The crystal has an inversion, which with time reversal keeps every level twofold, so no band's spins are split.", "Coordinates of k are in the reciprocal axes of the conventional cell.", "The remaining notes are on the crystal's structure and ground state.", "The gap in r²SCAN+rVV10 is typically 20 to 30% too narrow, by our tests."], "caution": "The crystal's structure or ground state is in some doubt; see the notes after the results.", "structure": {"cell": {"a": 8.76, "b": 7.126, "c": 14.208, "beta": 124.21}, "sites": [["Sc", "4e", 0.217, 0.0291, 0.0837], ["H", "4e", 0.0217, 0.7757, 0.5796], ["H", "4e", 0.2813, 0.5748, 0.4178], ["H", "4e", 0.2979, 0.743, -0.0138], ["Cl", "4e", 0.1285, 0.1284, 0.7175], ["Cl", "4e", 0.5011, 0.0979, 0.6391], ["O", "4e", 0.0126, 0.6513, 0.5487], ["O", "4e", 0.0321, 0.2092, 0.7613], ["O", "4e", 0.0065, 0.0358, 0.6106], ["O", "4e", 0.2237, 0.217, 0.1989], ["O", "4e", 0.2869, 0.6214, 0.4846], ["O", "4e", 0.273, 0.0036, 0.7985], ["O", "4e", 0.3656, 0.5461, 0.1009], ["O", "4e", 0.3634, 0.56, 0.8835], ["O", "4e", 0.4093, 0.224, 0.0835], ["O", "4e", 0.4103, 0.6267, 0.7379]], "relaxed_in": "r²SCAN+rVV10", "starting_structure": "a calculated one from the Materials Project"}, "values": {"r²SCAN_gap_without_the_coupling_eV": 5.05, "r²SCAN_gap_with_the_coupling_eV": 5.05, "valence_top_at": "near k = (0.17, 0.42, −0.33)", "conduction_bottom_at": "zone-boundary point k = (0, 0.5, 0)", "valence_spin_splitting_meV": 0, "valence_spin_splitting_coefficient_α_eV_Å": 0, "conduction_spin_splitting_meV": 0, "conduction_spin_splitting_coefficient_α_eV_Å": 0}, "ground_state": {"method": "r²SCAN+rVV10", "program": "dft", "energy_above_hull_meV_per_atom": 70, "magnetic_order": "none"}, "notes_on_the_results": {"notes": ["Without the coupling, neither edge is a threefold level that lies clear of the other bands, so no split-off energy is given.", "The remaining notes are on the crystal's structure and ground state.", "The crystal's relaxation moved far from the starting structure."]}, "run_times": {"this_property": ["r²SCAN single point (64 atoms, 18 k-points): 17 s on 4 vCPUs (AMD EPYC 9R45).", "r²SCAN single point (64 atoms, 60 k-points): 3 s on one H100 GPU.", "r²SCAN single point with band energies (64 atoms, 18 k-points, bands at 61 k-points): 4 s on one H100 GPU.", "r²SCAN single point with band energies (64 atoms, 18 k-points, bands at 36 k-points): 2.1 min on 4 vCPUs (Intel Xeon Platinum 8259CL).", "r²SCAN+SOC single point with band energies (64 atoms, 18 k-points, with a search for the band edges over many further k-points): 51 s on 16 vCPUs (AMD EPYC).", "Together these used 23 vCPU-minutes and 7 s of an H100."]}}